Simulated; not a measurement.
{"formula": "Sr2TlSi2", "space_group": "Cmmm", "property": "Bader charges", "method": {"name": "r²SCAN, with Bader's analysis of the density", "program": "our DFT code", "known_error": "In our tests on over 100 crystals, our DFT code's and VASP's mean charges of an element differed by 0.01 e in the median, and by about 0.3 e at most, in perchlorates, where our DFT code's match a calculation with all the electrons."}, "notes": ["A Bader charge is not an oxidation state: in a salt it's usually smaller, and in an alloy it also counts how the atoms share the space.", "Our own script averages the atoms' charges, and gives any maximum of the density on a bond between two like atoms of a non-metal or metalloid to those atoms.", "Electrons between the atoms, as in an electride, count as an atom's unless the density has a maximum there.", "The values leave out spin–orbit coupling."], "values": {"mean_charges_e": {"Sr": 1.34, "Tl": -0.84, "Si": -0.92}, "mean_basin_volumes_Å3": {"Sr": 20.7, "Tl": 42.7, "Si": 28.0}}, "structure": {"cell": {"a": 3.919, "b": 15.794, "c": 4.529}, "sites": [["Sr", "4i", 0, 0.1314, 0], ["Tl", "2c", 0.5, 0, 0.5], ["Si", "4j", 0, 0.2927, 0.5]], "relaxed_in": "r²SCAN", "starting_structure": "a calculated one, made by putting other elements into a structure from the Materials Project or the Crystallography Open Database and relaxing it with the learned potential PET-OMat"}, "ground_state": {"method": "r²SCAN", "program": "our DFT code", "energy_above_hull_meV_per_atom": 15, "magnetic_order": "none"}, "run_times": {"this_property": ["Our DFT code, r²SCAN single point with Bader charges (5 atoms, 640 k-points): 26 s on 4 vCPUs (Intel Xeon)."]}}